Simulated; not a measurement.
{"formula": "C6H6O6U", "space_group": "Pnnm", "property": "band gap", "method": {"name": "HSE06, without phonons or spin–orbit coupling, but for the values that name the coupling", "program": "dft", "known_error": ""}, "notes": ["The change that spin–orbit coupling makes to the gap is from HSE06 made self-consistent with it.", "HSE06's band edges weren't searched for again with the coupling, so its gap with that may really be narrower."], "caution": "The crystal's structure or ground state is in some doubt; see the notes after the results.", "values": {"band_gap_eV": 4.01, "gap_type": "direct", "valence_top_at": "Γ", "conduction_bottom_at": "Γ", "least_direct_gap_eV": 4.01, "band_gap_with_spin_orbit_eV": 3.9, "least_direct_gap_with_spin_orbit_eV": 3.9}, "structure": {"cell": {"a": 9.785, "b": 13.15, "c": 6.594}, "sites": [["U", "4g", 0.2167, 0.0249, 0], ["H", "4g", 0.0821, 0.3854, 0], ["H", "4g", 0.0969, 0.5654, 0], ["H", "4g", 0.1826, 0.742, 0], ["H", "4g", 0.3194, 0.2989, 0], ["H", "4g", 0.3671, 0.6909, 0], ["H", "4g", 0.4288, 0.414, 0], ["C", "4g", 0.0177, 0.1892, 0], ["C", "4g", 0.0272, 0.6291, 0], ["C", "4g", 0.0748, 0.7239, 0], ["C", "4g", 0.4208, 0.3319, 0], ["C", "4g", 0.4673, 0.7258, 0], ["C", "4g", 0.4702, 0.8377, 0], ["O", "4g", 0.0298, 0.9021, 0], ["O", "4g", 0.1456, 0.2002, 0], ["O", "4g", 0.3554, 0.8829, 0], ["O", "4g", 0.4182, 0.114, 0], ["O", "8h", 0.2139, 0.0251, 0.2687]], "relaxed_in": "r²SCAN+rVV10", "starting_structure": "a measured one from the Crystallography Open Database"}, "ground_state": {"method": "r²SCAN+rVV10", "program": "dft", "energy_above_hull_meV_per_atom": 230, "band_gap_eV": 2.64, "band_gap_with_spin_orbit_eV": 2.42, "magnetic_order": "none"}, "notes_on_the_results": {"notes": ["A uranyl group also absorbs light from about 2.5 eV (Skrodzki et al., 2018, Sci. Rep. 8, 11629), by an excitation within the group, which a band gap leaves out.", "The remaining notes are on the crystal's structure and ground state.", "Its volume ends 7% smaller and its cell's c ends 7% shorter than in the measured structure from which it began. The calculation leaves out thermal and zero-point expansion.", "The ground state's band edges weren't searched for again with spin–orbit coupling, so its gap with that may be too wide."]}, "run_times": {"this_property": ["HSE06 single point with band energies (76 atoms, 12 k-points, bands at 6 k-points): 7.7 min on 32 vCPUs (Intel Xeon).", "HSE06 single point with band energies (76 atoms, 4 k-points, bands at 2 k-points): 4.6 min on 16 vCPUs (Intel Xeon).", "HSE06+SOC single point with band energies (76 atoms, 4 k-points, bands at 2 k-points): 18 min on 32 vCPUs (Intel Xeon).", "Together these used 15 vCPU-hours."]}}